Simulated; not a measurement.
{"formula": "Ca2SbO2Se2", "space_group": "C2/m", "property": "optical response and colour of a metal", "method": {"name": "r²SCAN", "program": "dft", "known_error": "In our tests on 21 metals, its reflectance near 633 nm missed the measured one by 4 percentage points in the median, but by 19 to 28 in copper, TiN and AuAl₂, and in an earlier test by 38 in VN."}, "notes": ["The spectrum is that of independent particles, without local fields or spin–orbit coupling. The free electrons' damping isn't calculated, but taken as 0.1 eV. The transitions between bands are smeared by 0.1 eV, and their lifetimes, which would smooth peaks and dips, are left out.", "A reflectance is a flat surface's at normal incidence, and the colour is that of its mirror reflection in daylight. They and ε are means over polarisations. The film is free-standing and has that mean ε, and the sunlight is AM1.5G. The sphere is far smaller than the wavelength, and a value for a range is a mean over photon energy.", "The lowest plasmon is taken as the first energy at which ε₁ rises through zero with an ε₂ under 2, or under 5 if that zero is sharp. The strongest peak of energy loss can lie far higher."], "structure": {"cell": {"a": 12.221, "b": 3.776, "c": 7.177, "beta": 121.93}, "sites": [["Ca", "4i", 0.1959, 0, 0.7611], ["Sb", "2a", 0, 0, 0], ["O", "4i", 0.1908, 0, 0.0796], ["Se", "4i", 0.445, 0, 0.6797]], "relaxed_in": "r²SCAN", "starting_structure": "a calculated one from the Alexandria database"}, "values": {"unscreened_plasma_energy_of_free_electrons_eV": 2.2, "least_unscreened_plasma_energy_over_polarisations_eV": 0.39, "polarisation_of_plasmon_and_onset": "in the direction in which the crystal conducts best", "lowest_plasmon_eV": 1.2, "interband_onset_eV": 1.96, "width_of_clear_window_above_plasmon_eV": 0.75, "reflectance_percent": {"450 nm": 25, "550 nm": 29, "633 nm": 25, "650 nm": 25}, "permittivity_at_633_nm": {"ε1": 9.2, "ε2": 2.0}, "interband_ε2": {"0.5 eV": 0.0, "0.75 eV": 0.0, "1 eV": 0.0, "1.25 eV": 0.0, "1.5 eV": 0.01, "2 eV": 2.1, "3 eV": 3.0, "5 eV": 8.1}, "colour_CIELAB": {"L*": 60, "a*": -6, "b*": 5, "C*": 8}, "sunlight_absorbed_by_an_opaque_piece_percent": 74, "daylight_through_a_10_nm_film_percent": 57, "width_of_hyperbolic_range_eV": 0.85, "absorption_of_a_small_sphere_in_water_um2_per_um3": {"400 to 700 nm": 7.7, "700 to 1350 nm": 4.9}, "mean_interband_ε2_from_800_to_2500_nm": 0.0}, "ground_state": {"method": "r²SCAN", "program": "dft", "energy_above_hull_meV_per_atom": 131, "magnetic_order": "none"}, "notes_on_the_results": {"notes": ["The free electrons' plasma energy is 2.20 eV (3.4 along b, 1.6 along c and 0.4 perpendicular to the bc plane). The plasmon is given for light polarised in the direction in which the crystal conducts best. With the transitions between bands, the lowest plasmon lies at 1.20 eV, where that polarisation's ε₁ rises through zero and ε₂, with the free electrons' part, is 0.67.", "Up to 8 eV, the mean ε₂ of the transitions between bands has local peaks of 6.6 at 2.4 eV, 11 at 3.9 eV, 8.4 at 4.9 eV and 9.4 at 6.0 eV. For light polarised in the direction in which the crystal conducts best, the ε₂ of the transitions between bands first reaches 1 at 1.96 eV. It stays under 1 from the plasmon up to 1.96 eV, which is a clear window of 0.75 eV.", "At 633 nm, by axis, ε is 6.1 + 1.1i at 20° from a, 8.5 + 1.2i along b and 13 + 3.6i at 11° from c. Depending on the polarisation, the reflectance runs from 19 to 33%, a contrast of 14 points.", "Between 0.5 and 5 eV, a small sphere of it in water absorbs with its most prominent peak at 1.02 eV, where its cross-section for each volume is 32 μm² per μm³ and ε is −3.4 + 1.1i for the polarisation that absorbs most. The sphere's plasmon needs ε₁ near −3.5 and a small ε₂.", "From 0.3 eV, the lowest energy that is looked at, to 1.15 eV the crystal is hyperbolic: ε₁ is negative for one polarisation and positive for another, and in both larger in size than ε₂. The loss matters least at 0.71 eV, where ε is −15 + 3.2i along b and 5.4 + 0.12i at 51° from a. Its upper end is set by the negative ε₁, and just beyond it ε is −0.65 + 0.75i along b."]}, "run_times": {"this_property": ["r²SCAN single point with independent-particle optics (7 atoms, 450 k-points, 91 bands, k·p interpolation between the k-points): 98 s on 4 vCPUs (Intel Xeon)."]}}